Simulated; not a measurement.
{"formula": "CaAsP", "space_group": "Cc", "property": "orbital make-up of the electronic states", "method": {"name": "r²SCAN, with Löwdin's projections of the states", "program": "our DFT code", "known_error": "In our tests on 61 crystals, our DFT code and VASP agreed within 0.05 eV on a centre and 1 point on a share nine times in ten, but another choice of orbitals often changes a share by 10 to 60% of itself, and typically moves a centre by 0.1 eV, or by 0.3 for an early metal's d and 0.7 for a metal's p."}, "notes": ["Our DFT code projects the states on free atoms' orbitals, made orthogonal by Löwdin's method, and our own script averages over energy, so counts and shares are approximate.", "A shell's centre is the mean energy of the middle 80% of its filled states, over all its element's atoms, and its marks are the means around their 10% and 90% points. Its count includes its share of the bonds, so a formally empty shell has one too.", "Energies are from the valence-band top, and states are counted down to −17 eV. A shell may have gaps between its marks, so its centre is a mean and needn't be a level. Weight in a distant band can pull a mark far out, and the centre too.", "The shares of the highest filled and the lowest empty state are means over any states that are degenerate with them. Those within 0.3 eV can differ, since a flatter band nearby can outweigh that state.", "The rest of the states lies in shells that aren't named, such as most elements' outer s, or in no orbital, as between the atoms. Most metals' empty p shells aren't projected on, so their neighbours' counts and shares take in part of that weight.", "The empty d shell of Ca is projected on for the shares, and not for the counts.", "The d shell of Ca is wide enough to take in part of the neighbours' states, so its weight in the filled states can be too high."], "structure": {"cell": {"a": 5.522, "b": 9.566, "c": 5.722, "beta": 114.78}, "sites": [["Ca", "4a", 0, 0.1322, 0], ["As", "4a", 0.0945, 0.3928, 0.7265], ["P", "4a", 0.4071, 0.1086, 0.7756]], "relaxed_in": "r²SCAN", "starting_structure": "a calculated one from the Alexandria database"}, "values": {"filled_shells": {"As 4s": {"electrons_per_atom": 1.7, "centre_eV": -11.12, "lower_mark_eV": -13.9, "upper_mark_eV": -5.7}, "As 4p": {"electrons_per_atom": 3.8, "centre_eV": -3.44, "lower_mark_eV": -7.9, "upper_mark_eV": -1.3}, "P 3p": {"electrons_per_atom": 3.9, "centre_eV": -3.32, "lower_mark_eV": -7.5, "upper_mark_eV": -1.2}}, "shares_within_0.3_eV_of_the_valence_band_top_percent": {"P 3p": 42, "As 4p": 38, "Ca 3d": 15, "As 4s": 1, "the rest": 4}, "shares_within_0.3_eV_of_the_conduction_band_bottom_percent": {"Ca 3d": 37, "As 4p": 21, "P 3p": 21, "As 4s": 4, "the rest": 17}, "shares_of_the_highest_filled_state_percent": {"P 3p": 46, "As 4p": 42, "Ca 3d": 7, "As 4s": 1, "the rest": 4}, "shares_of_the_lowest_empty_state_percent": {"Ca 3d": 55, "P 3p": 12, "As 4p": 11, "As 4s": 2, "the rest": 21}}, "ground_state": {"method": "r²SCAN", "program": "our DFT code", "energy_above_hull_meV_per_atom": 69, "magnetic_order": "none"}, "notes_on_the_results": {"notes": ["The remaining notes are on the crystal's structure and ground state.", "At its size, the gap in r²SCAN is typically 20 to 40% too narrow, by our tests, and can be under half the real one."]}, "run_times": {"this_property": ["Our DFT code, r²SCAN single point with density of states, 2 runs (6 atoms, 294 k-points, 1,859-point k-mesh for the density of states): 23 to 25 s each on 16 vCPUs (AMD EPYC).", "Of these, the runs added for the analysis of the shells (methods run: r²SCAN) used 6.7 vCPU-minutes.", "Of these, the runs added for the analysis of the band edges (methods run: r²SCAN) used 6.1 vCPU-minutes.", "A calculation may also rest on runs that weren't added for it."]}}